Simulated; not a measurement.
{"formula": "Rb3Pb2SnCl9", "space_group": "P-3m1", "property": "effective masses", "method": {"name": "r²SCAN+rVV10 without spin–orbit coupling or phonons, as the bare bands' conductivity masses, averaged over each edge's carriers at 300 K", "program": "The DFT code and BoltzTraP2 26.3.1"}, "notes": ["A carrier's mass is the harmonic mean over directions.", "The distance to the next band is the least at one k-point, among the states within 0.1 eV of the edge.", "Spin–orbit coupling on its heavy atoms can change the masses markedly.", "The remaining notes are on the crystal's structure and ground state.", "Without spin–orbit coupling, the gap in r²SCAN+rVV10 of a compound of Pb, Bi or Po can be far wider than the real one, as it is in PbTe and Bi₂Te₃.", "With spin–orbit coupling a gap in r²SCAN+rVV10 is usually too narrow, so it needn't be nearer the real one than the gap without."], "caution": "Some of these results are doubtful; see the notes after them.", "structure": {"cell": {"a": 7.867, "c": 9.748}, "sites": [["Rb", "1a", 0, 0, 0], ["Rb", "2d", "1/3", "2/3", 0.2848], ["Pb", "2d", "1/3", "2/3", 0.8252], ["Sn", "1b", 0, 0, 0.5], ["Cl", "3e", 0.5, 0, 0], ["Cl", "6i", 0.1595, 0.8405, 0.6743]], "relaxed_in": "r²SCAN+rVV10", "starting_structure": "a calculated one from the Alexandria database"}, "values": {"electron_mass_mₑ": 0.37, "electron_masses_by_direction_mₑ": {"in the ab plane": 0.38, "along c": 0.36}, "electron_density_of_states_mass_mₑ": 0.77, "effective_density_of_conduction_states_at_300_K_per_cm3": 1.7e+19, "conduction_bottom_at": "A", "distance_to_the_next_conduction_band_eV": 0.0, "hole_mass_mₑ": 0.19, "hole_masses_by_direction_mₑ": {"in the ab plane": 0.18, "along c": 0.2}, "hole_density_of_states_mass_mₑ": 0.18, "effective_density_of_valence_states_at_300_K_per_cm3": 1.9e+18, "valence_top_at": "A", "distance_to_the_next_valence_band_eV": 2.66}, "ground_state": {"method": "r²SCAN+rVV10", "program": "dft", "energy_above_hull_meV_per_atom": 87, "magnetic_order": "none"}, "notes_on_the_results": {"notes": ["Two bands meet at the conduction bottom, to within 5 meV.", "The remaining notes are on the crystal's structure and ground state.", "The crystal's relaxation moved far from the starting structure."], "on_the_method": {"known_error": "Spin–orbit coupling takes much of this crystal's gap, so these masses can be far off, which our tests don't cover."}}, "run_times": {"this_property": ["r²SCAN+rVV10 single point with band energies, 6 runs (15 atoms, 18 k-points): from 5 s (bands at 20 k-points) to 19 s (bands at 320 k-points) on 16 vCPUs (AMD EPYC), summing to 65 s.", "BoltzTraP2, band interpolation and Boltzmann transport (15 atoms, 4 bands, 430 irreducible k-points): 17 s on 4 vCPUs (AMD EPYC).", "Together these used 18 vCPU-minutes."]}}